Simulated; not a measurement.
{"formula": "K3Tl(SeO4)2", "space_group": "P-3m1", "property": "relaxed structure and formation energy", "method": {"name": "r²SCAN", "program": "our DFT code", "known_error": "On oxides and halides in our tests, it missed measured formation enthalpies by 0.07 eV per atom and volumes by 1% on average. Its competing phases and elements may have used any of our builds. Put on one zero, their energies agreed within 0.13 meV per atom in nine of ten, but about one magnetic run in fifty ended in another state."}, "notes": ["A learned potential took the relaxation's first steps, and DFT finished it. No distortion of lower symmetry was looked for, except any that an order of spins or orbitals brings, so the crystal may be unstable against one.", "The values with spin–orbit coupling rest on a further run, with no atom moved. All the others leave it out. In our tests on six compounds, our DFT code and VASP differed by 0.01 eV per atom on average in the coupling's effect on the formation energy.", "The hull is built from a list of measured and predicted phases of these elements, in the same method. Most of those were relaxed by a learned potential and then loosely by DFT, which in a few left the potential's cell as it was.", "Without spin–orbit coupling, which lowers free atoms of Tl, Pb, Bi and Po, the cohesive energy is too high.", "A label such as K1 counts that element's sites, in the structure's order.", "The formation energy is relative to bcc K, hcp Tl, trigonal Se and O₂ molecules.", "Our list of phases has no other structure of this formula, so none was compared.", "The gap in r²SCAN is typically 20 to 30% too narrow, by our tests.", "With spin–orbit coupling a gap in r²SCAN is usually too narrow, so it needn't be nearer the real one than the gap without."], "values": {"formation_energy_eV_per_atom": -1.355, "energy_above_hull_meV_per_atom": 35, "cohesive_energy_eV_per_atom": 3.67, "band_gap_eV": 3.94, "gap_is_direct": false, "least_direct_gap_eV": 4.31, "density_g_per_cm3": 3.94, "volume_Å3_per_atom": 18.28, "magnetic_order": "none", "formation_energy_with_spin_orbit_eV_per_atom": -1.34, "band_gap_with_spin_orbit_eV": 3.81, "least_direct_gap_with_spin_orbit_eV": 4.17, "dimensions_of_bonding": 3, "is_polar": false, "nearest_neighbours_Å": {"Se–O": 1.63, "K–O": 2.51, "Tl–O": 2.69}, "neighbours": {"K1": "12 O (6 at 2.92 and 6 at 3.48 Å)", "K2": "7 O (1 at 2.51 and 6 at 3.03 Å)", "Tl": "6 O at 2.69 Å [TlO₆ octahedron, angles 77 to 103°]", "Se": "4 O (1 at 1.63 and 3 at 1.66 Å) [SeO₄ tetrahedron]", "O1": "1 Se at 1.63 Å and 4 K (1 at 2.51 and 3 at 3.48 Å)", "O2": "1 Se at 1.66 Å, 1 Tl at 2.69 Å and 3 K (1 at 2.92 and 2 at 3.03 Å)"}, "shortest_distances_of_other_pairs_Å": {"K–Se": 3.6, "K–Tl": 3.8}, "lowest_mixture_of_other_formulas": [{"formula": "K2SeO4", "space_group": "Pnma", "share_of_atoms": 0.75, "formation_energy_eV_per_atom": -1.55, "structure_is_from": "the Materials Project"}, {"formula": "Tl2SeO4", "space_group": "P2_12_12_1", "share_of_atoms": 0.25, "formation_energy_eV_per_atom": -0.91, "structure_is_from": "the Materials Project"}], "energy_above_that_mixture_meV_per_atom": 35}, "structure": {"cell": {"a": 6.019, "c": 8.155}, "sites": [["K", "1a", 0, 0, 0], ["K", "2d", "1/3", "2/3", 0.3108], ["Tl", "1b", 0, 0, 0.5], ["Se", "2d", "1/3", "2/3", 0.803], ["O", "2d", "1/3", "2/3", 0.0029], ["O", "6i", 0.1848, 0.8152, 0.7306]], "relaxed_in": "r²SCAN", "before_relaxation": {"source": "a calculated one, made by putting other elements into a structure from the Materials Project or the Crystallography Open Database and relaxing it with the learned potential PET-OMat", "space_group": "P-3m1", "cell": {"a": 6.249, "c": 8.067}, "sites": [["K", "1a", 0, 0, 0], ["K", "2d", "1/3", "2/3", 0.3159], ["Tl", "1b", 0, 0, 0.5], ["Se", "2d", "1/3", "2/3", 0.7972], ["O", "2d", "1/3", "2/3", 0.0026], ["O", "6i", 0.1873, 0.8127, 0.7233]]}}, "notes_on_the_results": {"notes": ["Through its 6 O, Tl shares corners with 6 Se. Through its 4 O, Se shares corners with 3 Tl. That count leaves out K.", "No moments survive from a start with parallel spins.", "The band gap is indirect, from H to A. The least direct gap lies at M."]}, "run_times": {"relaxation_and_ground_state": ["The learned potential PET-MAD, first guess at the structure, which DFT may not use (14 atoms): 17 s on 4 vCPUs (AMD EPYC).", "Our DFT code, r²SCAN single point, 3 runs (14 atoms): from 8 s (36 k-points) to 17 s (144 k-points) on 4 vCPUs (Intel Xeon), summing to 36 s.", "Our DFT code, r²SCAN relaxation (14 atoms, 36 k-points, 7 steps): 10 s on 4 vCPUs (AMD EPYC).", "Our DFT code, r²SCAN single point with band energies, 3 runs (14 atoms, 36 k-points): from 16 s (bands at 29 k-points) to 19 s (bands at 47 k-points) on 4 vCPUs (Intel Xeon), summing to 51 s.", "Our DFT code, r²SCAN+SOC single point with band energies, 2 runs (14 atoms, 36 k-points): 12 s (bands at 9 k-points) and 15 s (with a search for the band edges over many further k-points) on 16 vCPUs (Intel Xeon).", "Together these used 15 vCPU-minutes."]}}